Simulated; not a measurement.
{"formula": "MnAlSi", "space_group": "I4mm", "property": "barrier to an atom's migration", "of": {"atom": "Al", "mechanism": "interstitial", "path": "the easiest"}, "method": {"name": "a search for hops in the learned potential PET-MAD, which gave no path to be calculated in r²SCAN", "program": "UPET 0.3.1 and ASE 3.30", "known_error": "For insulators' own interstitials we have compared only four barriers with measurements, and plain r²SCAN was 0.2 to 0.4 eV too low for F in three fluorites, and 0.06 for Ag in AgBr."}, "notes": ["The search ran in the learned potential PET-MAD, in a supercell of 81 atoms that repeats every 9.0 Å, with the crystal's lattice held. The interstitial and its saddles were then relaxed again in a cell of 324 atoms (13.5 Å), whose energies are given. The potential has no notion of charge.", "Within one search, any second potential only recalculates the energies, with no atom moved, and its figures aren't given here.", "The remaining notes are on the crystal's structure and ground state.", "In an intermetallic compound, boride, carbide or silicide of a transition metal, the gap in r²SCAN can be too wide as well as too narrow."], "values": {"barrier_eV": null}, "structure": {"cell": {"a": 2.998, "c": 7.925}, "sites": [["Mn", "2a", 0, 0, 0], ["Al", "2a", 0, 0, 0.3272], ["Si", "2a", 0, 0, 0.6419]], "relaxed_in": "r²SCAN", "starting_structure": "a calculated one from the Alexandria database"}, "ground_state": {"method": "r²SCAN", "program": "dft", "energy_above_hull_meV_per_atom": 30, "magnetic_order": "none"}, "notes_on_the_results": {"notes": ["No barrier is given, since in the learned potential PET-MAD the extra Al takes a site of Si and pushes that atom out, which would then move on in its place.", "The interstitial can rest in several forms. The lowest turned up only along one of the paths, and is at (0.50, 0.50, 0.15), with 5 Mn at 2.50 to 2.82 Å, 5 Al at 2.57 to 2.61 Å and 4 Si at 2.57 to 3.01 Å (2 atoms of Si have moved up to 2.6 Å). Form A, which is 0.27 eV higher, is at (0.48, 0.50, 0.15), with 1 Si at 2.31 Å, 5 Mn at 2.37 to 2.76 Å and 5 Al at 2.53 to 2.94 Å (1 atom of Si has moved 2.1 Å). Form B, which is 1.16 eV higher, is at (0.16, 0.50, 0.26), with 2 Si at 2.15 to 2.33 Å, 2 Al at 2.20 Å and 4 Mn at 2.31 to 2.66 Å.", "Energies are counted from the interstitial's lowest form. The interstitial's lowest hops are one from form A to form B, of 1.20 Å in the bc plane, with its saddle at 1.25 eV; one from form B to form B, in which 2 atoms move together, by 1.66 and 1.66 Å, at 1.26 eV (1.67 in the smaller cell); another from form B to form B, in which 2 atoms move together, by 1.66 and 1.66 Å, at 1.26 eV (1.67 in the smaller cell); one from form B to form B, of 0.94 Å along a, at 1.45 eV in the smaller cell; one from form A to form B, in which 2 atoms move together, by 2.99 and 2.43 Å, at 1.59 eV. A saddle that is given only for the smaller cell couldn't be followed into the larger. Of 40 candidate hops, 22 were followed to a saddle. The search dropped 6 of the 40 beforehand, for lying over about 5 eV halfway or for sliding to another resting place.", "As the potential relaxes them, without DFT, the hops that it followed to a saddle cross the crystal in the ab plane at 1.26 eV, which fails a check and may be far off. That figure doesn't count as a value. As the potential relaxes it, a form of the interstitial has equivalent places 0.4 Å apart, which the search counts as one. No saddle was sought for the step between them, so if the path needs that step, the barrier may be higher. Halfway along, and roughly relaxed by the potential in the smaller cell, one hop whose saddle wasn't reached lies at 0.47 eV (though its saddle is probably over 1.36). The search broke down there, so that is no result. Its band had its highest image at 2.76 eV when given up, which is no result either. Every barrier, place, length and energy here, but the perfect crystal's, comes from structures that the learned potential relaxed and DFT didn't.", "The remaining notes are on the crystal's structure and ground state.", "The crystal lies 30 meV per atom above another structure of this formula, one from our own calculations in space group P4/nmm."]}, "run_times": {"this_property": ["The learned potential PET-MAD, relaxations and nudged elastic bands for an interstitial's hops, then single points of the smaller cell in PET-OMat (82 atoms, at least 22 paths, minima and saddles relaxed again with 325 atoms): 5.1 h on 16 vCPUs (AMD EPYC)."]}}